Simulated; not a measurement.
{"formula": "C14H26N4", "space_group": "P-1", "property": "relaxed structure and formation energy", "method": {"name": "r²SCAN+rVV10", "program": "dft", "known_error": "On molecular and organic crystals with hydrogen in our tests, none with a Hubbard U, it put 14 formation energies 0.1 eV per atom below their measured enthalpies, and made volumes 5% too small, on average. Its competing phases and elements may have used any of our builds. Put on one zero, their energies agreed within 0.13 meV per atom in nine of ten, but about one magnetic run in fifty ended in another state."}, "notes": ["A learned potential took the relaxation's first steps, and DFT finished it. No distortion of lower symmetry was looked for, except any that an order of spins or orbitals brings, so the crystal may be unstable against one.", "The hull is built from a list of measured and predicted phases of these elements, in the same method. Most of those were relaxed by a learned potential and then loosely by DFT, which in a few left the potential's cell as it was.", "The formation energy leaves out zero-point energy, which matters with so much hydrogen.", "The cohesive energy is relative to free atoms, and not to free molecules.", "An organic compound can lie far above the hull and still keep, since its bonds change only over high barriers.", "The groups are judged by their atoms' distances, and leave out bonds to metals.", "A label such as C1 counts that element's sites, in the structure's order.", "The formation energy is relative to graphite, H₂ molecules and N₂ molecules.", "Our list of phases has no other structure of this formula, so none was compared.", "In a crystal of molecules, the gap in r²SCAN+rVV10 was typically 35 to 45% narrower than by G₀W₀ in our tests."], "values": {"formation_energy_eV_per_atom": -0.075, "energy_above_hull_meV_per_atom": 160, "cohesive_energy_eV_per_atom": 4.34, "band_gap_eV": 2.56, "gap_is_direct": false, "least_direct_gap_eV": 2.69, "density_g_per_cm3": 1.23, "volume_Å3_per_atom": 7.68, "magnetic_order": "none", "covalent_groups_of_non_metals_per_formula_unit": {"C14H26N4": 1}, "dimensions_of_bonding": 0, "is_polar": false, "nearest_neighbours_Å": {"C–H": 1.09, "C–N": 1.3, "N–N": 1.33}, "neighbours": {"C1, C4, C5 and C6": "2 H at 1.09 to 1.10 Å (106 to 107° apart) and 2 C at 1.52 to 1.53 Å (C–C–C 114 to 115°)", "C2 and C3": "2 H at 1.09 to 1.10 Å (106 to 107° apart), 1 N at 1.45 Å and 1 C at 1.52 to 1.53 Å (N–C–C 113 to 114°)", "C7": "1 H at 1.09 Å, 1 N at 1.30 Å and 1 C at 1.43 Å (N–C–C 118°)", "H1, H2, H3, H4, H5, H6, H7, H8, H9, H10, H11, H12 and H13": "1 C at 1.09 to 1.10 Å", "N1": "1 N at 1.33 Å and 2 C at 1.45 Å", "N2": "1 C at 1.30 Å and 1 N at 1.33 Å (C–N–N 122°)"}, "lowest_mixture_of_other_formulas": [{"formula": "CH4", "space_group": "I-43m", "share_of_atoms": 0.398, "formation_energy_eV_per_atom": -0.258, "structure_is_from": "the Materials Project"}, {"formula": "NH3", "space_group": "P2_13", "share_of_atoms": 0.364, "formation_energy_eV_per_atom": -0.365, "structure_is_from": "the Materials Project"}, {"formula": "C", "share_of_atoms": 0.239}], "energy_above_that_mixture_meV_per_atom": 160}, "measured": ["Measured at 150 K: a = 4.859 Å, b = 6.155 Å, c = 12.589 Å, α = 83.49°, β = 88.86° and γ = 74.26° (Journal of Organic Chemistry, 2006; COD 4021940). The relaxed volume is 6.2% smaller. In the measured cell, the relaxed fractional coordinates put every atom but H within 0.17 Å of its measured place, and every H within 0.32 Å. A measured place of H is often rough, above all where it was found with X-rays, which hardly see H and put it too near the atom that it is bonded to.", "Measured: volume 8.18 Å³/atom (150 K, diffraction)."], "structure": {"cell": {"a": 4.707, "b": 6.045, "c": 12.365, "alpha": 84.11, "beta": 89.38, "gamma": 74.92}, "sites": [["C", "2i", 0.0374, 0.4154, 0.3626], ["C", "2i", 0.0847, 0.4948, 0.2441], ["C", "2i", 0.1255, 0.1488, 0.138], ["C", "2i", 0.2418, 0.1835, 0.405], ["C", "2i", 0.245, 0.986, 0.3369], ["C", "2i", 0.36, 0.0191, 0.2214], ["C", "2i", 0.3707, 0.5723, 0.9723], ["H", "2i", 0.0355, 0.9526, 0.8689], ["H", "2i", 0.0228, 0.9607, 0.3326], ["H", "2i", 0.0701, 0.5465, 0.4125], ["H", "2i", 0.0321, 0.3245, 0.7742], ["H", "2i", 0.1934, 0.5888, 0.6287], ["H", "2i", 0.1835, 0.1369, 0.4887], ["H", "2i", 0.2221, 0.1654, 0.0569], ["H", "2i", 0.3182, 0.4812, 0.2293], ["H", "2i", 0.276, 0.7399, 1.0013], ["H", "2i", 0.3835, 0.827, 0.3793], ["H", "2i", 0.4671, 0.2024, 0.4093], ["H", "2i", 0.4581, 0.852, 0.1919], ["H", "2i", 0.537, 0.1062, 0.2228], ["N", "2i", 0.0321, 0.6259, 0.8333], ["N", "2i", 0.2641, 0.4963, 0.8915]], "relaxed_in": "r²SCAN+rVV10", "before_relaxation": {"source": "a measured one from the Crystallography Open Database", "space_group": "P-1", "cell": {"a": 4.859, "b": 6.155, "c": 12.589, "alpha": 83.49, "beta": 88.86, "gamma": 74.26}, "sites": [["C", "2i", 0.0201, 0.4082, 0.3604], ["C", "2i", 0.0524, 0.4914, 0.2437], ["C", "2i", 0.1035, 0.1515, 0.1394], ["C", "2i", 0.2304, 0.1815, 0.4002], ["C", "2i", 0.2367, 0.9874, 0.3341], ["C", "2i", 0.3374, 0.0245, 0.2192], ["C", "2i", 0.3762, 0.5728, 0.9711], ["H", "2i", 0.0276, 0.9439, 0.8687], ["H", "2i", 0.0423, 0.9659, 0.3322], ["H", "2i", 0.0443, 0.5246, 0.4049], ["H", "2i", 0.0482, 0.3448, 0.7691], ["H", "2i", 0.1767, 0.6064, 0.6289], ["H", "2i", 0.1817, 0.1365, 0.4747], ["H", "2i", 0.191, 0.1767, 0.069], ["H", "2i", 0.2575, 0.4739, 0.2287], ["H", "2i", 0.2846, 0.7189, 0.9913], ["H", "2i", 0.365, 0.8458, 0.3701], ["H", "2i", 0.4247, 0.2034, 0.4013], ["H", "2i", 0.4307, 0.8745, 0.1951], ["H", "2i", 0.4835, 0.1096, 0.2187], ["N", "2i", 0.0611, 0.6306, 0.8298], ["N", "2i", 0.2829, 0.4983, 0.8909]]}}, "notes_on_the_results": {"notes": ["Its volume ends 6% smaller than in the measured structure from which it began. The calculation leaves out thermal and zero-point expansion.", "The strongest bonds, judged by their lengths, form separate C₁₄H₂₆N₄ groups, and the shortest contact between those is H–H at 2.26 Å. Between atoms other than H it is C–N at 3.36 Å.", "No moments survive from a start with parallel spins.", "The band gap is indirect, from the zone-boundary point k = (0, 0, 0.5) to the zone-boundary point k = (0.5, 0.5, 0). The least direct gap lies at the zone-boundary point k = (0.5, 0.5, 0). Here k is in the reciprocal axes of the conventional cell."]}, "run_times": {"relaxation_and_ground_state": ["The learned potential PET-MAD, first guess at the structure, which DFT may not use (44 atoms): 29 s on 4 vCPUs (AMD EPYC).", "r²SCAN+rVV10 single point (44 atoms, 30 k-points, spin-polarised): 9 s on 16 vCPUs (AMD EPYC).", "r²SCAN+rVV10 relaxation, 2 runs (44 atoms): 18 s (140 k-points, 2 steps) and 20 s (30 k-points, 15 steps) on 16 vCPUs (AMD EPYC).", "r²SCAN+rVV10 single point with band energies, 2 runs (44 atoms, 30 k-points): 12 s (bands at 111 k-points) and 13 s (bands at 38 k-points) on 16 vCPUs (AMD EPYC).", "Together these used 21 vCPU-minutes."]}}